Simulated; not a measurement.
{"formula": "SrCa2P2", "space_group": "P-3m1", "property": "point defect", "of": {"defect": "interstitial H"}, "method": {"name": "DD-RSH-CAM supercell at one k-point, with the atoms held where r²SCAN+rVV10 left them after a search in PBEsol, and corrected for its size", "program": "VASP 6.6.1, with our DFT code for the band gap and the permittivities, and pydefect 0.10.1 for the correction", "known_error": "Hydrogen's levels were 0.13 eV from measured ones on average in eight semiconductors."}, "notes": ["Charges from +1 to −1 were calculated, in a supercell of 50 atoms whose images lie 11.0 Å apart. There, at one mean-value k-point, away from Γ, VASP relaxed eleven defect structures with PBEsol, and then, with r²SCAN+rVV10, the best at each charge that the defect held. A relaxation stops, often at its first step in the second functional, once it is predicted to gain under 4 meV more in the first or 8 meV in the second, and that gain is counted. One that runs out of steps may have up to 50 meV left. The size correction (after Kumagai and Oba) uses a static permittivity of 12.0 to 14.9 by axis.", "Only its likeliest places were calculated, so a lower one may have been missed. Only the nearest neighbours are listed, so longer bonds may be left out.", "The remaining notes are on the crystal's structure and ground state.", "The gap in r²SCAN+rVV10 is typically 20 to 30% too narrow, by our tests."], "caution": "Some of these results are doubtful; see the notes after them.", "values": {"host_band_gap_eV": 2.68, "stable_charges": null, "transition_levels": [{"charges": "+1/-1", "above_valence_band_eV": null, "below_conduction_band_eV": null}]}, "structure": {"cell": {"a": 4.689, "c": 7.435}, "sites": [["Sr", "1a", 0, 0, 0], ["Ca", "2d", "1/3", "2/3", 0.3532], ["P", "2d", "1/3", "2/3", 0.7555]], "relaxed_in": "r²SCAN+rVV10", "starting_structure": "a calculated one from the Alexandria database"}, "ground_state": {"method": "r²SCAN+rVV10", "program": "our DFT code", "energy_above_hull_meV_per_atom": 0, "magnetic_order": "none"}, "notes_on_the_results": {"notes": ["VASP then ran DD-RSH-CAM on two of the defect's structures and on the perfect cell, with the atoms held. Those are the states that were stable in r²SCAN or might become so, and the hybrid hasn't tested any other charge. The valence-band top is the perfect cell's highest level, moved by r²SCAN's step from its k-point to the true top, and the gap of 2.7 eV is DD-RSH-CAM's by our DFT code. DD-RSH-CAM's share of exact exchange falls from 100% at short range to 16% at long range, which is the inverse of the crystal's electronic permittivity, and is half way between at 0.4 Å.", "As the Fermi level rises through the gap, the defect's charge seems to go from +1 to −1. (+1/−1) isn't settled: at a charge of 0, the search for a trapped electron found only one that has at most a quarter of its orbital on any one atom, and whose depth this method can't give. Such a carrier can still be a small polaron that one atom shares with its neighbours. By r²SCAN or r²SCAN+rVV10, with the self-interaction taken out, most that we examined had over two thirds of their orbital on seven atoms. Whatever that state's energy, the charges +1 and −1 cross 1.54 eV above the valence-band top and 1.14 eV below the conduction-band bottom, so the donor level is at least that deep. The charge of −1 may not be stable at all, since the state at a charge of 0 may lie lower.", "Counting from the valence-band top, the study from r²SCAN+rVV10's energies, in HSE06's gap of 2.3 eV, has (+1/−1) unsettled at 1.22 eV.", "At a charge of +1, it has 1 P at 1.45 Å. At a charge of −1, it has 6 Ca at 2.72 to 2.80 Å."]}, "run_times": {"this_property": ["Our DFT code, r²SCAN DFPT permittivity and Born charges with their ground state (5 atoms, 144 k-points, further k-points of its own for the field's response): 12 s on 4 vCPUs (AMD EPYC).", "Our DFT code, RPA@r²SCAN dielectric matrix at one q-point with its ground state (5 atoms, 9 k-points, 1,271 empty bands, 150 eV screening cutoff): 33 s on 16 vCPUs (Intel Xeon).", "Our DFT code, DD-RSH-CAM single point (5 atoms, 75 k-points): 11 s on 16 vCPUs (Intel Xeon).", "Our DFT code, DD-RSH-CAM's screened stand-in single point with band energies (5 atoms, 75 k-points, bands at 4 k-points): 25 s on 16 vCPUs (AMD EPYC).", "Our DFT code, r²SCAN single point, 2 runs (5 atoms): 5 s (75 k-points) and 7 s (320 k-points) on 4 vCPUs (AMD EPYC).", "Our DFT code, r²SCAN single point with band energies, 2 runs (5 atoms, 75 k-points): 5 s (bands at 21 k-points) and 9 s (bands at 68 k-points) on 4 vCPUs (AMD EPYC).", "Our DFT code, HSE06 single point with band energies (5 atoms, 75 k-points, bands at 4 k-points): 29 s on 16 vCPUs (AMD EPYC).", "Our DFT code, r²SCAN single point with band energies (5 atoms, 144 k-points, bands at 4 k-points): 7 s on 4 vCPUs (AMD EPYC).", "Our DFT code, r²SCAN DFPT Γ-point phonons, permittivity and Born charges with their ground state (5 atoms, 144 k-points, further k-points of its own for the field's response): 12 s on 16 vCPUs (AMD EPYC).", "pydefect, finite-size charge corrections, 21 runs: 2 to 4 s each on 4 vCPUs (AMD EPYC), summing to 49 s.", "Its runs, timed or not, include those on the perfect crystal, and the semilocal search for the defect's structures."]}}